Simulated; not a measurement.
{"formula": "Ni2Pt2Cu", "space_group": "Immm", "property": "magnetic ground state among collinear orders", "method": {"name": "r²SCAN", "program": "dft", "known_error": "On metals of V to Ni other than oxides and halides in our tests, it told rightly whether a magnet has a net moment or is an antiferromagnet in 82 of 96, made strong magnets' net moments 14% too large on average, and gave moments to 13 of 22 that have no magnetic order. Its competing phases and elements may have used any of our builds. Put on one zero, their energies agreed within 0.13 meV per atom in nine of ten, but about one magnetic run in fifty ended in another state."}, "notes": ["The moments are spins alone, and a site's is that within a sphere whose radius is about 0.4 of its atom's shortest bond.", "The values with spin–orbit coupling rest on a further run, with no atom moved and the spins started along c. All the others leave it out.", "Moments that are too large can reverse the polarisation's sign, as they do in iron.", "In our tests r²SCAN made most magnetic metals' net moments too large, a few by over half. A weak moment can be several times too large, and even a large one may not be real."], "caution": "Some of these results are doubtful; see the notes after them.", "values": {"magnetic_order": "ferromagnetic", "kind_of_order_is_decided_in_this_method": true, "net_moment_μB_per_formula_unit": 2.16, "magnetisation_T": 0.39, "site_moments_μB": {"Ni": 0.89, "Pt": 0.26, "Cu": 0.03}, "spin_polarisation_at_fermi_level_percent": -53, "with_spin_orbit": {"sizes_of_spin_moments_μB": {"Ni": 0.88, "Pt": 0.27}, "net_spin_moment_μB_per_formula_unit": 2.16}, "without_it_on_the_same_k_points": {"sizes_of_spin_moments_μB": {"Ni": 0.9, "Pt": 0.27}, "net_spin_moment_μB_per_formula_unit": 2.21}, "list_of_orders": [{"order": "parallel spins", "energy_meV_per_magnetic_atom": 0}, {"order": "spins opposed in none of the Ni–Ni pairs at 2.54 Å and all at 5.45 Å", "energy_meV_per_magnetic_atom": 15.1}, {"order": "spins opposed in all of the Ni–Ni pairs at 2.54 Å and all at 5.45 Å", "energy_meV_per_magnetic_atom": 67}, {"order": "spins opposed in all of the Ni–Ni pairs at 2.54 Å and none at 5.45 Å", "energy_meV_per_magnetic_atom": 71}]}, "structure": {"cell": {"a": 2.717, "b": 3.535, "c": 13.323}, "sites": [["Ni", "4i", 0, 0, 0.2044], ["Pt", "4i", 0, 0, 0.3953], ["Cu", "2a", 0, 0, 0]], "relaxed_in": "r²SCAN", "starting_structure": "a calculated one from the Alexandria database"}, "ground_state": {"method": "r²SCAN", "program": "dft", "energy_above_hull_meV_per_atom": 30}, "notes_on_the_results": {"notes": ["By their coarse meshes of k-points, the list's energies can be several meV off.", "The polarisation is averaged over about 0.1 eV, and is negative since it favours the minority spin.", "This is the lowest state found from 12 collinear starts. The list's distances and energies, per Ni, are from rougher runs with fewer k-points, on the structure relaxed from parallel spins. With the two compared states relaxed and with the full k-points, the best other state lies 14.1 meV per Ni higher. The list leaves out further states, from +74 up."]}}